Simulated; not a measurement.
{"formula": "GeP2", "space_group": "Pbam", "property": "refractive index and optical absorption", "method": {"name": "r²SCAN+rVV10 by independent particles, moved to HSE06's gap, without excitons, local fields, phonons or spin–orbit coupling", "program": "dft", "known_error": "In our tests on 54 crystals with direct gaps over 1.2 eV, it missed the refractive index measured below the gap by 3% on average, while Abbe numbers were about a quarter too high, and absorption near the edge was often only half the measured."}, "notes": ["Local fields would lower the index and the absorption most for light polarised perpendicular to its layers. In our tests on four layered semiconductors, that index less the one within the layers was 0.2 to 0.6 too high, so a large birefringence may be half the real one, and a small one many times too small or of the wrong sign.", "The onsets share the error of HSE06's gap. In our tests on 150 semiconductors to which it gave 1 to 4 eV, HSE06 missed the measured gap by 0.3 eV on average, and was up to about 1 eV too narrow in ionic ones.", "Coordinates of k are in the reciprocal axes of the conventional cell.", "The remaining notes are on the crystal's structure and ground state.", "The gap in r²SCAN+rVV10 is typically 20 to 30% too narrow, by our tests."], "caution": "Some of these results are doubtful; see the notes after them.", "values": {"refractive_index_at_long_wavelengths": 3.23, "electronic_permittivity": 10.5, "refractive_index_at_589_nm": 3.66, "refractive_index_at_589_nm_by_polarisation": {"along a": 3.62, "along b": 3.67, "along c": 3.69}, "birefringence_at_long_wavelengths": 0.065, "birefringence_at_589_nm": 0.063, "abbe_number": null, "onset_of_direct_absorption_at_1_per_μm_eV": 1.85, "onset_above_band_gap_eV": 0.21, "onset_of_direct_absorption_at_10_per_μm_eV": 2.91, "direct_absorption_at_589_nm_per_μm": 2.7, "efficiency_of_an_ideal_solar_cell_0.5_μm_thick_by_direct_absorption_percent": 23.8}, "structure": {"cell": {"a": 10.056, "b": 14.477, "c": 3.504}, "sites": [["Ge", "4g", 0.0849, 0.1429, 0], ["Ge", "4h", 0.1978, 0.7686, 0.5], ["P", "4g", 0.1561, 0.2957, 0], ["P", "4g", 0.2242, 0.5486, 0], ["P", "4h", 0.0542, 0.8959, 0.5], ["P", "4h", 0.1123, 0.6121, 0.5]], "relaxed_in": "r²SCAN+rVV10", "starting_structure": "a guess, made by putting other elements into another crystal's structure, and relaxing or resizing it with learned potentials"}, "ground_state": {"method": "r²SCAN+rVV10", "program": "dft", "energy_above_hull_meV_per_atom": 3, "magnetic_order": "none"}, "notes_on_the_results": {"notes": ["Every transition is moved up by 0.45 eV, which makes the least direct gap 1.64 eV, as in HSE06. That is also its band gap.", "The transition across r²SCAN+rVV10's least direct gap, at the zone-boundary point k = (0.5, 0, 0), is weak: its Kane energy 2|p|²/m is 0.29 eV, as a mean over polarisations (0.29 along a, 0.58 along b and 0.00 along c). Several states lie at each end, and the Kane energy is summed over those at one end. The first transition at that point whose mean Kane energy is 1 eV or more lies 0.44 eV higher.", "Some polarisation reaches 1 per μm at 1.79 eV, and at 2.16 eV all of them do, a spread of 0.37 eV. By axis, it is first reached at 1.79 eV along a, 1.81 eV along b and 2.16 eV along c.", "Up to 9 eV, the mean ε₂, smoothed, has a peak of 22 at 5.1 eV.", "Light of 589 nm lies above the direct gap, so the index there is the real part of a complex one, which we haven't tested and which can change fast with the wavelength. The mean index rises by 0.2517 from 656 to 486 nm, for an Abbe number of 10.6, which doesn't count, since the crystal absorbs at or near those wavelengths.", "Sunlight (AM1.5G) offers 24.4 mA/cm² above the band gap of 1.64 eV, of which a film 500 nm thick on a mirror, with no reflection at its front, absorbs 19.4. With only the radiative loss of a perfect absorber with that gap, a film's efficiency would be 23.8%.", "The remaining notes are on the crystal's structure and ground state.", "Learned potentials relaxed some other structures of this formula and put them higher, and DFT didn't calculate them, so one may still be lower."]}, "run_times": {"this_property": ["HSE06 single point with band energies (24 atoms, 32 k-points, bands at 6 k-points): 39 s on 32 vCPUs (AMD EPYC).", "r²SCAN+rVV10 single point with independent-particle optics, 2 runs (24 atoms, 32 k-points): 48 s (1 k-point for the optics, 34 empty bands) and 14 min (97 empty bands) on 4 vCPUs (AMD EPYC).", "Together these used 82 vCPU-minutes."]}}